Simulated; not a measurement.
{"formula": "CsNaHg2Br6", "space_group": "R-3", "property": "Bader charges", "method": {"name": "r²SCAN+rVV10, with Bader's analysis of the density", "program": "our DFT code", "known_error": "In our tests on over 100 crystals, our DFT code's and VASP's mean charges of an element differed by 0.01 e in the median, and by about 0.3 e at most, in perchlorates, where our DFT code's match a calculation with all the electrons."}, "notes": ["A Bader charge is not an oxidation state: in a salt it's usually smaller, and in an alloy it also counts how the atoms share the space.", "Our own script averages the atoms' charges, and gives any maximum of the density on a bond between two like atoms of a non-metal or metalloid to those atoms.", "The values leave out spin–orbit coupling.", "The remaining notes are on the crystal's structure and ground state.", "The gap of a halide in r²SCAN+rVV10 is typically 25 to 35% too narrow, by our tests.", "With spin–orbit coupling a gap in r²SCAN+rVV10 is usually too narrow, so it needn't be nearer the real one than the gap without."], "caution": "The crystal's structure or ground state is in some doubt; see the notes after the results.", "structure": {"cell": {"a": 7.084, "c": 26.077}, "sites": [["Cs", "3a", 0, 0, 0], ["Na", "3b", 0, 0, 0.5], ["Hg", "6c", 0, 0, 0.1668], ["Br", "18f", 0.0015, 0.3442, 0.4384]], "relaxed_in": "r²SCAN+rVV10", "starting_structure": "a calculated one from the Alexandria database"}, "values": {"mean_charges_e": {"Cs": 0.88, "Na": 0.87, "Hg": 0.78, "Br": -0.55}, "mean_basin_volumes_Å3": {"Cs": 38.9, "Na": 9.3, "Hg": 21.0, "Br": 38.0}}, "ground_state": {"method": "r²SCAN+rVV10", "program": "our DFT code", "energy_above_hull_meV_per_atom": 49, "magnetic_order": "none"}, "notes_on_the_results": {"notes": ["The basins leave out 16% of the cell, where the density is under 0.001 electrons per bohr³.", "The remaining notes are on the crystal's structure and ground state.", "The crystal's relaxation moved far from the starting structure."]}, "run_times": {"this_property": ["Our DFT code, r²SCAN+rVV10 single point with Bader charges (10 atoms, 128 k-points): 49 s on 4 vCPUs (Intel Xeon)."]}}